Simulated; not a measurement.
{"formula": "Ca4LaSe5", "space_group": "I4/mmm", "property": "orbital make-up of the electronic states", "method": {"name": "r²SCAN+rVV10, with Löwdin's projections of the states", "program": "our DFT code", "known_error": "In our tests on 61 crystals, our DFT code and VASP agreed within 0.05 eV on a centre and 1 point on a share nine times in ten, but another choice of orbitals often changes a share by 10 to 60% of itself, and typically moves a centre by 0.1 eV, or by 0.3 for an early metal's d and 0.7 for a metal's p."}, "notes": ["Our DFT code projects the states on free atoms' orbitals, made orthogonal by Löwdin's method, and our own script averages over energy, so counts and shares are approximate.", "A shell's centre is the mean energy of the middle 80% of its filled states, over all its element's atoms, and its marks are the means around their 10% and 90% points. Its count includes its share of the bonds, so a formally empty shell has one too.", "Energies are from the Fermi level, and states are counted down to −12 eV, or −17 for La 5d and Se 4p. A shell may have gaps between its marks, so its centre is a mean and needn't be a level. Weight in a distant band can pull a mark far out, and the centre too.", "Densities of states are of both spins, and are converged to about 5%, except beside narrow peaks and in dips. Those at the Fermi level are averaged over about 0.1 eV, so beside a steep edge they take in its tail.", "The rest of the states lies in shells that aren't named, such as most elements' outer s, or in no orbital, as between the atoms. Most metals' empty p shells aren't projected on, so their neighbours' counts and shares take in part of that weight.", "The empty d shell of Ca is projected on for the shares, and not for the counts.", "The d shells of Ca and La are wide enough to take in part of the neighbours' states, so their weight in the filled states and at the Fermi level can be too high.", "The f shell of La is empty in the free atom, so its count is mixed in from other states, and its weight in the filled states and at the Fermi level depends much on the projection.", "These states are calculated without spin–orbit coupling, which would split Se 4p."], "values": {"filled_shells": {"La 5d": {"electrons_per_atom": 2.2, "centre_eV": null, "lower_mark_eV": null, "upper_mark_eV": -0.2}, "La 4f": {"electrons_per_atom": 0.2, "centre_eV": -3.17, "lower_mark_eV": -4.8, "upper_mark_eV": -0.2}, "Se 4p": {"electrons_per_atom": 5.2, "centre_eV": -4.15, "lower_mark_eV": -5.2, "upper_mark_eV": -3.3}}, "states_at_the_fermi_level_per_eV_per_atom": 0.17, "mean_states_per_eV_per_atom_in_ranges_from_the_fermi_level": {"−1.5 to 0 eV": 0.067, "−0.3 to 0 eV": 0.16, "0 to 0.3 eV": 0.2, "0 to 1.5 eV": 0.53}, "shares_at_the_fermi_level_percent": {"La 5d": 52, "Ca 3d": 29, "La 4f": 7, "Se 4p": 7, "the rest": 5}, "states_at_the_fermi_level_per_eV_per_atom_of_its_element": {"Ca 3d": 0.12, "La 5d": 0.86, "La 4f": 0.12, "Se 4p": 0.022}}, "structure": {"cell": {"a": 4.207, "c": 29.778}, "sites": [["Ca", "4e", 0, 0, 0.201], ["Ca", "4e", 0, 0, 0.3986], ["La", "2a", 0, 0, 0], ["Se", "2b", 0, 0, 0.5], ["Se", "4e", 0, 0, 0.1021], ["Se", "4e", 0, 0, 0.2998]], "relaxed_in": "r²SCAN+rVV10", "starting_structure": "a calculated one from the Alexandria database"}, "ground_state": {"method": "r²SCAN+rVV10", "program": "our DFT code", "energy_above_hull_meV_per_atom": 26, "magnetic_order": "none"}, "notes_on_the_results": {"notes": ["Part of La 5d lies far down, among the s bands, which pull its lower mark down to −10.6 eV, and can pull its centre too, which comes out at −3.78 eV, so neither is given as a value.", "Within 1.5 eV of the Fermi level the density of states, per eV and atom and averaged over about 0.1 eV, is highest (1.48) at the upper end of that range. Unaveraged, it is under 0.002, as in a gap or a very light band, from about −2.59 to −1.39 eV."]}, "run_times": {"this_property": ["Our DFT code, r²SCAN+rVV10 single point with density of states, 2 runs (10 atoms, 9×9×9 k-mesh, 16×16×16 k-mesh for the density of states): 45 to 53 s each on 16 vCPUs (AMD EPYC).", "Of these, the runs added for the analysis of the shells (methods run: r²SCAN+rVV10) used 12 vCPU-minutes.", "Of these, the runs added for the analysis of the Fermi level (methods run: r²SCAN+rVV10) used 14 vCPU-minutes.", "A calculation may also rest on runs that weren't added for it."]}}